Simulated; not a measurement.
{"formula": "BaCa2Zn2Si2", "space_group": "R-3m", "property": "orbital make-up of the electronic states", "method": {"name": "r²SCAN, with Löwdin's projections of the states", "program": "our DFT code", "known_error": "In our tests on 61 crystals, our DFT code and VASP agreed within 0.05 eV on a centre and 1 point on a share nine times in ten, but another choice of orbitals often changes a share by 10 to 60% of itself, and typically moves a centre by 0.1 eV, or by 0.3 for an early metal's d and 0.7 for a metal's p."}, "notes": ["Our DFT code projects the states on free atoms' orbitals, made orthogonal by Löwdin's method, and our own script averages over energy, so counts and shares are approximate.", "A shell's centre is the mean energy of the middle 80% of its filled states, over all its element's atoms, and its marks are the means around their 10% and 90% points. Its count includes its share of the bonds, so a formally empty shell has one too.", "In our tests against measurement (in arXiv:1505.05245 and arXiv:2007.11150), r²SCAN put the d states of Zn and Cd 1.6 to 3.2 eV too high.", "Energies are from the Fermi level, and states are counted down to −17 eV. A shell may have gaps between its marks, so its centre is a mean and needn't be a level. Weight in a distant band can pull a mark far out, and the centre too.", "Densities of states are of both spins, and are converged to about 5%, except beside narrow peaks and in dips. Those at the Fermi level are averaged over about 0.1 eV, so beside a steep edge they take in its tail.", "The rest of the states lies in shells that aren't named, such as most elements' outer s, or in no orbital, as between the atoms. Most metals' empty p shells aren't projected on, so their neighbours' counts and shares take in part of that weight.", "The empty d shells of Ba and Ca are projected on for the shares, and not for the counts.", "The d shells of Ba and Ca are wide enough to take in part of the neighbours' states, so their weight at the Fermi level can be too high.", "These states are calculated without spin–orbit coupling, which would split Ba 5p."], "structure": {"cell": {"a": 4.435, "c": 29.979}, "sites": [["Ba", "3a", 0, 0, 0], ["Ca", "6c", 0, 0, 0.1341], ["Zn", "6c", 0, 0, 0.4171], ["Si", "6c", 0, 0, 0.2504]], "relaxed_in": "r²SCAN", "starting_structure": "a calculated one from the Alexandria database"}, "values": {"filled_shells": {"Ba 5p": {"electrons_per_atom": 6.0, "centre_eV": -14.18, "lower_mark_eV": -14.4, "upper_mark_eV": -13.9}, "Zn 3d": {"electrons_per_atom": 10.0, "centre_eV": -8.02, "lower_mark_eV": -8.3, "upper_mark_eV": -7.7}, "Si 3p": {"electrons_per_atom": 4.2, "centre_eV": -2.73, "lower_mark_eV": -5.5, "upper_mark_eV": -1.6}}, "states_at_the_fermi_level_per_eV_per_atom": 0.38, "mean_states_per_eV_per_atom_in_ranges_from_the_fermi_level": {"−1.5 to 0 eV": 0.22, "−0.3 to 0 eV": 0.31, "0 to 0.3 eV": 0.57, "0 to 1.5 eV": 0.6}, "shares_at_the_fermi_level_percent": {"Ba 5d": 41, "Ca 3d": 26, "Si 3p": 11, "Zn 3d": 1, "the rest": 22}, "states_at_the_fermi_level_per_eV_per_atom_of_its_element": {"Ba 5d": 1.09, "Ca 3d": 0.34, "Zn 3d": 0.009, "Si 3p": 0.14}}, "ground_state": {"method": "r²SCAN", "program": "our DFT code", "energy_above_hull_meV_per_atom": 104, "magnetic_order": "none"}, "notes_on_the_results": {"notes": ["Within 1.5 eV of the Fermi level the density of states, per eV and atom and averaged over about 0.1 eV, is highest (0.76) at +1.15 eV. Within 1.5 eV of the Fermi level it is lowest (0.090) at −1.20 eV."]}, "run_times": {"this_property": ["Our DFT code, r²SCAN single point with density of states, 2 runs (7 atoms, 9×9×9 k-mesh, 17×17×17 k-mesh for the density of states): 37 to 40 s each on 16 vCPUs (Intel Xeon).", "Of these, the runs added for the analysis of the shells (methods run: r²SCAN) used 11 vCPU-minutes.", "Of these, the runs added for the analysis of the Fermi level (methods run: r²SCAN) used 9.9 vCPU-minutes.", "A calculation may also rest on runs that weren't added for it."]}}